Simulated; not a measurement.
{"formula": "Ba6P3N", "space_group": "R-3", "property": "band gap under pressure", "method": {"name": "r²SCAN+rVV10, from cells of slightly less and more volume with the shape and atoms relaxed, at 0 K", "program": "dft", "known_error": "In our tests of r²SCAN on nine mostly stiff crystals without moments, the gap's dE/d ln V was on average 1.0 eV from the measured one and its dE/dP 7 meV per GPa, though a soft crystal's error per GPa can be many times that."}, "caution": "Some of these results are doubtful; see the notes after them.", "values": {"gap_slope_with_pressure_meV_per_GPa": 5.0, "gap_slope_with_log_volume_eV": -0.13, "least_direct_gap_slope_with_log_volume_eV": 0.02, "hydrostatic_bulk_modulus_GPa": 25.0}, "structure": {"cell": {"a": 13.417, "c": 13.968}, "sites": [["Ba", "18f", 0.0356, 0.1983, 0.3981], ["Ba", "18f", 0.0354, 0.1927, 0.902], ["P", "18f", 0.0531, 0.2714, 0.1773], ["N", "3a", 0, 0, 0], ["N", "3b", 0, 0, 0.5]], "relaxed_in": "r²SCAN+rVV10", "starting_structure": "a calculated one from the Alexandria database"}, "ground_state": {"method": "r²SCAN+rVV10", "program": "dft", "energy_above_hull_meV_per_atom": 70, "band_gap_eV": 0.91, "magnetic_order": "none"}, "notes_on_the_results": {"notes": ["With 2% less and more volume (steps of 0.02 in ln V), and the shape and atoms relaxed, the pressure changes by +0.53 and −0.47 GPa, which is a bulk modulus of 25.0 GPa. Each 1% of volume changes a by 0.06% and c by 0.87%.", "The r²SCAN+rVV10 gap changes by 0 meV when squeezed and by −5 meV when stretched, so dE/d ln V is −0.13 eV and dE/dP is 5.0 meV per GPa. The two sides differ, so that slope is rough.", "The least direct gap changes by −3 meV when squeezed and by −2 meV when stretched, so its dE/d ln V is 0.02 eV and its dE/dP is −0.7 meV per GPa. The two sides differ, so that slope is rough.", "A slope of under 1 eV in the volume is within the method's error, so even its sign is unsure.", "The remaining notes are on the crystal's structure and ground state.", "At its size, the gap in r²SCAN+rVV10 is typically 20 to 40% too narrow, by our tests, and can be under half the real one."]}, "run_times": {"this_property": ["r²SCAN+rVV10 relaxation in a fixed cell, 7 runs (20 atoms, 54 k-points): from 11 s (1 step) to 25 s (5 steps) on 16 vCPUs (AMD EPYC), summing to 2.2 min.", "r²SCAN+rVV10 single point with band energies, 3 runs (20 atoms, 54 k-points): from 9 s (bands at 8 k-points) to 17 s (bands at 29 k-points) on 16 vCPUs (AMD EPYC), summing to 42 s.", "Together these used 46 vCPU-minutes."]}}